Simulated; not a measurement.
{"formula": "In2BiSb", "space_group": "I-42d", "property": "surface energy and work function", "of": {"face": "(1 1 0)", "termination": "In2BiSb, with In2BiSb at 2.34 Å beneath it as cut"}, "method": {"name": "r²SCAN+rVV10 on a slab", "program": "dft", "known_error": "In our r²SCAN tests, work functions were 0.2 eV too low on average and up to 0.7 (37 faces of 16 crystals), and five elements' mean surface energies within 21% of measurement; compounds' are untested."}, "notes": ["The surface stress is rough: in our test on one face of a metal, it went from 0.8 to 1.9 N/m with the mesh and the thickness.", "The cut breaks 3.2 In–Bi (2.90 Å) and 3.2 In–Sb (2.83 Å) bonds per nm², for the two new faces together.", "The slab is bare and stoichiometric. A learned potential (PET-OMat) chose its cut and starting positions, from which r²SCAN+rVV10 relaxed it. A reconstruction may have been missed, and no other thickness was tried.", "The values leave out spin–orbit coupling."], "caution": "Some of these results are doubtful; see the notes after them.", "structure": {"cell": {"a": 6.619, "c": 13.223}, "sites": [["In", "8d", 0.2589, 0.25, 0.125], ["Bi", "4a", 0, 0, 0], ["Sb", "4b", 0, 0, 0.5]], "relaxed_in": "r²SCAN+rVV10", "starting_structure": "a calculated one from the Alexandria database", "slab": {"atoms": 24, "thickness_A": 14.0, "surface_cell": {"a": 8.1, "b": 8.1, "gamma": 109.4}}}, "values": {"surface_energy_J_per_m2": 0.48, "work_function_eV": null, "tensile_surface_stress_averaged_over_directions_N_per_m": 0.5, "outer_atoms_move_out_from_slab_middle_A": {"In": -0.59, "Bi": 0.36, "Sb": 0.29}}, "ground_state": {"method": "r²SCAN+rVV10", "program": "dft", "energy_above_hull_meV_per_atom": 2, "magnetic_order": "none"}, "notes_on_the_results": {"notes": ["The crystal has next to no gap, but the slab has one of 0.38 eV, and its Fermi level is taken at the middle of that. So its levels are unreliable, and aren't given as values.", "The remaining notes are on the crystal's structure and ground state.", "The ground state's bands, in r²SCAN+rVV10, touch or overlap only slightly, and that functional can close a real gap."]}, "run_times": {"this_property": ["The learned potential PET-OMat, first guess at the structure, which DFT may not use (8 atoms): 7 s on 4 vCPUs (AMD EPYC).", "The learned potential PET-OMat, screening and relaxations of candidate slabs, 3 runs (at most 112 atoms): from 49 s (1 face) to 7.0 min (13 faces) on 16 vCPUs, summing to 8.8 min.", "r²SCAN+rVV10 relaxation in a fixed cell (24 atoms, 25 k-points, cell with vacuum, 5 steps): 6 s on one H100 GPU.", "r²SCAN+rVV10 relaxation in a fixed cell (16 atoms, 36 k-points, cell with vacuum, 5 steps): 88 s on 4 vCPUs (Intel Xeon 6975P-C).", "r²SCAN+rVV10 single point, 5 runs: from 38 s (8 atoms, 686 k-points) to 2.9 min (24 atoms, 49 k-points, cell with vacuum) on 4 vCPUs, summing to 10 min.", "r²SCAN+rVV10 single point with band energies (24 atoms, 49 k-points, bands at 20 k-points, cell with vacuum): 6 s on one H100 GPU.", "r²SCAN+rVV10 single point with band energies, 2 runs (cell with vacuum): 66 s (16 atoms, 81 k-points, bands at 16 k-points) and 7.3 min (48 atoms, 36 k-points, bands at 17 k-points) on 16 vCPUs (Intel Xeon).", "r²SCAN+rVV10 relaxation in a fixed cell, 3 runs (cell with vacuum): from 85 s (24 atoms, 30 k-points, 7 steps) to 3.7 min (48 atoms, 15 k-points, 7 steps) on 16 vCPUs, summing to 8.1 min.", "r²SCAN+rVV10 single point, 5 runs: from 54 s (24 atoms, 63 k-points, cell with vacuum) to 5.0 min (48 atoms, 35 k-points, cell with vacuum) on 16 vCPUs, summing to 14 min.", "Together these used 11 vCPU-hours and 12 s of an H100.", "These runs were for 5 cuts of its faces together."]}}